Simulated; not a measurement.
{"formula": "DyScSb", "space_group": "P4/nmm", "property": "Bader charges", "method": {"name": "r²SCAN+rVV10, with Bader's analysis of the density", "program": "our DFT code", "known_error": "In our tests on ten compounds of lanthanides with 4f in the core, our DFT code's charge on the lanthanide was 0.03 to 0.08 e higher than VASP's, and no other element's differed by more."}, "notes": ["A Bader charge is not an oxidation state: in a salt it's usually smaller, and in an alloy it also counts how the atoms share the space.", "Our own script averages the atoms' charges, and gives any maximum of the density on a bond between two like atoms of a non-metal or metalloid to those atoms.", "Electrons between the atoms, as in an electride, count as an atom's unless the density has a maximum there.", "The values leave out spin–orbit coupling.", "The remaining notes are on the crystal's structure and ground state.", "Dy is calculated as trivalent, with its 4f electrons held in the core, so their moment and levels are left out. Its PAW file is pslibrary's, regenerated with an added f projector that was set by agreement with VASP.", "The ground state's values with spin–orbit coupling are our DFT code's without it, plus the changes that VASP finds in r²SCAN, since our DFT code can't add it with our PAW files that hold 4f electrons in the core."], "caution": "The crystal's structure or ground state is in some doubt; see the notes after the results.", "values": {"mean_charges_e": {"Dy": 1.14, "Sc": 1.0, "Sb": -2.13}, "mean_basin_volumes_Å3": {"Dy": 21.5, "Sc": 15.4, "Sb": 38.8}}, "structure": {"origin_choice": 2, "cell": {"a": 4.31, "c": 8.141}, "sites": [["Dy", "2c", 0.25, 0.25, 0.3498], ["Sc", "2a", 0.75, 0.25, 0], ["Sb", "2c", 0.25, 0.25, 0.7342]], "relaxed_in": "r²SCAN+rVV10", "starting_structure": "a calculated one from the Materials Project"}, "ground_state": {"method": "r²SCAN+rVV10", "program": "our DFT code", "energy_above_hull_meV_per_atom": 0, "magnetic_order_without_4f_moments": "ferromagnetic", "kind_of_order_is_decided_in_this_method": false}, "notes_on_the_results": {"notes": ["The remaining notes are on the crystal's structure and ground state.", "Learned potentials relaxed some other structures of this formula and put them higher, and DFT didn't calculate them, so one may still be lower.", "The magnetic order is undecided, since the lowest states are too close to rank with confidence. DFT often gives a metal weak moments, outside its 4f shells, that the real one lacks, so this one's may not be real."]}, "run_times": {"this_property": ["Our DFT code, r²SCAN+rVV10 single point with Bader charges (6 atoms, 576 k-points, spin-polarised): 1.9 min on 4 vCPUs (Intel Xeon)."]}}